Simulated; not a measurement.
{"formula": "PbTiO3", "space_group": "P4mm", "property": "point defect", "of": {"defect": "O vacancy", "site": ["O", "1b", 0.5, 0.5, 0.8397]}, "method": {"name": "HSE06 supercell at one k-point, with the atoms relaxed from where r²SCAN left them after a search in PBEsol, and corrected for its size, with r²SCAN's changes of energy in a larger supercell of 125 atoms", "program": "VASP 6.6.1, with our DFT code for the band gap and the permittivities, and pydefect 0.10.1 for the correction", "known_error": "Seven anion vacancies' levels were 0.5 eV from measured ones on average; those tests had no larger supercell and no relaxation in the hybrid."}, "notes": ["An element's sites are numbered in the order in which the structure lists them.", "The remaining notes are on the crystal's structure and ground state.", "The gap in r²SCAN is typically 20 to 30% too narrow, by our tests."], "caution": "Some of these results are doubtful; see the notes after them.", "structure": {"cell": {"a": 3.842, "c": 4.486}, "sites": [["Pb", "1a", 0, 0, 0], ["Ti", "1b", 0.5, 0.5, 0.4515], ["O", "1b", 0.5, 0.5, 0.8397], ["O", "2c", 0.5, 0, 0.3486]], "relaxed_in": "r²SCAN", "starting_structure": "a measured one from the Crystallography Open Database"}, "values": {"host_band_gap_eV": 3.12, "stable_charges": [2, 1, 0], "further_charges_may_be_stable": true, "transition_levels": [{"charges": "+2/+1", "above_valence_band_eV": 2.38, "below_conduction_band_eV": 0.74}, {"charges": "+1/0", "above_valence_band_eV": 2.57, "below_conduction_band_eV": 0.55}], "capture_of_a_carrier": {"charge_before": 1, "captures": "hole", "zero_phonon_line_eV": 2.38, "relaxation_energy_eV": 1.11, "mean_phonon_energy_meV": 85, "huang_rhys_factor": 13.1, "classical_barrier_to_nonradiative_capture_eV": 0.36, "emission_peak_if_radiative_eV": 1.27, "emission_width_at_300_K_eV": 0.75}}, "ground_state": {"method": "r²SCAN", "program": "our DFT code", "energy_above_hull_meV_per_atom": 0, "magnetic_order": "none"}, "notes_on_the_results": {"notes": ["Charges from +2 to 0 were calculated, in a supercell of 60 atoms whose images lie 9.7 Å apart. There, at one mean-value k-point, away from Γ, VASP relaxed twelve defect structures with PBEsol, and then, with r²SCAN, the best at each charge that the defect held. A relaxation stops, often at its first step in the second functional, once it is predicted to gain under 4 meV more in the first or 8 meV in the second, and that gain is counted. One that runs out of steps may have up to 50 meV left. The size correction (after Kumagai and Oba) uses a static permittivity of 17 to 52 by axis. Each of two sites of O had its own search through the charges. The numbers here are for the site O1, on which the defect costs least in r²SCAN, to within 0.1 eV, in mid-gap.", "VASP then relaxed the perfect cell and three of the defect's structures in HSE06, on the same lattice. The perfect cell's atoms moved by up to 0.03 Å, which gained 0.11 eV, and the defect's structures were given the same moves beforehand. The valence-band top is the perfect cell's highest level, moved by r²SCAN's step from its k-point to the true top. The gap of 3.12 eV is HSE06's by our DFT code on r²SCAN's structure, plus the 0.06 eV by which relaxing widened it at the cell's k-point. These values leave out spin–orbit coupling, which narrows the ground state's gap by 0.02 eV.", "With r²SCAN, VASP also relaxed the states that are stable or nearly so in a larger supercell, of 125 atoms whose images lie 12.4 Å apart, and corrected them likewise. That changed their energies by −0.06 eV at +2, −0.03 eV at +1 and −0.05 eV at 0. HSE06 wasn't run in that cell, and its energies at those charges are given the same changes.", "As the Fermi level rises through the gap, the defect's charge goes from +2 to +1, then 0. (+2/+1) lies 2.38 eV above the valence-band top and 0.74 eV below the conduction-band bottom. (+1/0) lies 2.57 eV above the valence-band top and 0.55 eV below the conduction-band bottom. No negative state was found to be stable in the gap.", "Counting from the valence-band top, the study from r²SCAN's energies, in HSE06's gap of 3.06 eV on r²SCAN's structure, has (+2/0) at 2.43 eV.", "At a charge of +2, its nearest Ti (at first 1.71 Å away) moves about 0.75 Å outwards. At a charge of +1, with one unpaired electron and 86% of the atoms' spin on one Ti, its nearest Ti (at first 1.71 Å away) moves about 0.6 Å outwards. At a charge of 0, its nearest Ti (at first 1.71 Å away) moves about 0.05 Å outwards.", "The defect's own relaxation in HSE06 gained 0.02 eV at +2, 0.01 eV at +1 and 0.01 eV at 0.", "At a charge of +1 the defect can capture a hole from the valence-band top, which frees 2.38 eV. The atoms then move, by 2.6 amu^½ Å in mass-weighted distance, and give 1.11 eV to phonons, so the emission peaks at 1.27 eV. Of that relaxation, 0.35 eV is the correction for the cell's size, mostly for the ions' polarisation beyond it. The motion and its forces are only those within the cell. By the forces that set off that motion, the phonons' mean energy is 85 meV, and so the Huang–Rhys factor is 13. That makes the band 0.72 eV wide at half its height in the cold, and 0.75 eV at 300 K. The two states' parabolas cross 0.36 eV up, which is the classical barrier to capture without light. Any error in HSE06's gap passes into these energies. Stiff modes rule the phonons' mean energy, so the Huang–Rhys factor is a lower bound. In our one test, HSE06 put the emission of C in GaN 0.6 eV too low.", "No run was made at a negative charge, since the search stops where PBEsol shows no level of the defect's own for more electrons, so such a state isn't ruled out.", "The levels on the other site are only for information, and are from r²SCAN's energies in the first supercell, counted from HSE06's valence-band top. On O2 it costs 0.46 eV more in mid-gap, and has (+2/+1) at 2.14 eV; (+1/0) at 2.16 eV.", "The charge +1 is stable by only 0.09 eV, which is within this method's error, so it may not be stable at all. In such a compound of Pb and Ti, HSE06's gap may be too wide as well as too narrow, and the levels' depths err with it.", "The remaining notes are on the crystal's structure and ground state.", "Its cell's c ends 8% longer than in the measured structure from which it began, which is beyond the usual error."]}, "run_times": {"this_property": ["Our DFT code, r²SCAN single point, 2 runs (5 atoms): 3 s (150 k-points) and 5 s (588 k-points) on 4 vCPUs (AMD EPYC).", "Our DFT code, HSE06 single point with band energies (5 atoms, 180 k-points, bands at 2 k-points): 19 s on 16 vCPUs (AMD EPYC).", "Our DFT code, r²SCAN single point with band energies (5 atoms, 256 k-points, bands at 4 k-points): 7 s on 4 vCPUs (Intel Xeon).", "Our DFT code, r²SCAN DFPT Γ-point phonons, permittivity and Born charges with their ground state (5 atoms, 150 k-points, further k-points of its own for the field's response): 19 s on 4 vCPUs (Intel Xeon 6975P-C).", "pydefect, finite-size charge corrections, 21 runs: 2 to 4 s each on 4 vCPUs, summing to 55 s.", "Its runs, timed or not, include those on the perfect crystal, and the semilocal search for the defect's structures."]}}